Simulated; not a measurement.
{"material": "amorphous SiO₂/largely crystalline HfO₂ with an oxide layer of 75% Sc and 25% Ga", "family": "dipole layers between amorphous silica and largely crystalline hafnia", "design": {"dopant": "Ga", "codopant": "Sc", "share": 75}, "added_cations_1e14_per_cm2": {"Ga": 1.81, "Sc": 5.44}, "method": "Learned potentials made this structure. NEP89 quenched the two films, and PET-MAD relaxed them, and then, with every mass set to 25 u, melted the middle of the stack at 5000 K, held it at 3200 K for 4.5 ps, cooled it to 1400 K in 9 ps and then to 100 K, and relaxed it. r²SCAN at 500 eV (PAW, Γ point, dipole correction) then relaxed it for up to 12 steps, towards 0.12 eV/Å. Atoms tagged 0 stayed where the potentials put them, and those tagged 2 moved as one body. The undoped stacks' and crystalline oxides' values were calculated beforehand in the DFT code, with the same PAW files. A threshold shift is the vacuum step of a blank, which is the same stack with a layer of HfO₂, less this stack's.", "check_against_measurements": "This method missed its check: for six elements, differences between mean shifts were 0.32 V off, where 0.25 was allowed and predicting no change gives 0.44. That supports a large change's direction, and not its size. The other quantities are unchecked. No measured shift was compared for Ga. Measured with Sc alone, in other stacks: −0.05 V for a whole film of its oxide, with fixed charge taken out (Adachi et al., ECS Transactions 11(4), 157, 2007).", "limits": "There is no silicon channel, gate metal or fixed charge, and the layer was put at the interface by hand. The potentials have no explicit long-range electrostatics. PET-MAD's energies favour large dipoles more than r²SCAN's do, so it probably exaggerates differences between layers. The slab's free faces can set its gap. The melt's height is fixed by an assumed volume for each oxide, which the added thickness mostly repeats.", "note": "This is one small glass. Its step scatters from glass to glass by 0.6 to 1.2 V, depending on the layer, so only the mean of many is a prediction. A state's shares are as the DFT code divides it among the atoms, and another division would give other shares.", "zero_of_the_shifts": "The blank only adds HfO₂ to HfO₂, which should shift nothing, yet its vacuum step lies 0.26 ± 0.05 V from that of the stack with no layer, for an unknown cause. So the zero of these shifts is unsure by about that much, and those from the blank were mostly more negative than the measured ones. This layer's mean shift is negative from the blank and positive from the stack with no layer, so the calculation doesn't show which way it moves a threshold.", "threshold_shift_of_all_cells_V": {"mean": -0.206, "standard_error": 0.065, "cells": 125, "mean_from_the_stack_with_no_layer": 0.062}, "r2SCAN": {"vacuum_step_hafnia_less_silica_eV": -0.704, "slab_gap_eV": 4.056, "highest_filled_state_shares": {"O": 0.93, "Si": 0.0, "Hf": 0.04, "Sc": 0.03, "Ga": 0.0}, "lowest_empty_state_shares": {"O": 0.35, "Si": 0.05, "Hf": 0.02, "Sc": 0.57, "Ga": 0.02}, "threshold_shift_V": -1.299, "largest_force_left_eV_per_angstrom": 0.074, "dopants": {"Ga": {"effective_coordination_number": 3.94, "oxygen_bond_angstrom": 1.859, "share_of_its_oxygens_on_Si": 0.88, "share_of_its_oxygens_on_Hf": 0.12}, "Sc": {"effective_coordination_number": 4.78, "oxygen_bond_angstrom": 2.074, "share_of_its_oxygens_on_Si": 0.67, "share_of_its_oxygens_on_Hf": 0.38}}, "Si_O_Si_bridges": 38, "oxygens_on_one_Si": 20, "O_O_bonds": 0}, "structure_from_the_learned_potentials": {"cell_angstrom": [10.5, 10.5, 29.0], "elements": "O O Si O Si Si Si O O O O Si O O O O O O O Si O Si O Si O Si Si O O Si O Si O O O O O Si O O Si O Si Si O O Si O O O O Si Si O O O Si O Si O O O O O O O O Si O Si Si O Hf O O Hf O Hf O O Hf O Hf O O O O O Hf Hf O O Hf O O O O Hf O O Hf O O O O O O O Hf Hf O O O O Hf O Hf O Hf Hf O O Hf Hf Hf O O Hf O O Hf O Hf O O O O Hf O Hf O O O O O O O O Sc O Sc O Sc O O O O O Sc Sc Ga Ga O Sc", "tags": "01110001101101101001010101101101101111000100010111111011000110001001110122111111122221211221121121211211112212212122222112221121222221112211212111111111111111111111", "positions_angstrom": [[1.367, 3.552, 9.077], [3.487, 4.629, 10.378], [6.953, 4.773, 9.57], [4.91, 3.772, 12.461], [2.68, 0.043, 7.282], [1.785, 3.06, 7.58], [7.221, 2.867, 5.965], [6.791, 1.426, 18.182], [8.912, 10.058, 10.955], [1.906, 1.447, 7.513], [7.022, 8.084, 11.103], [3.573, 8.486, 14.122], [5.672, 4.278, 8.669], [3.437, 9.754, 15.026], [6.681, 5.416, 14.127], [3.459, 10.0, 8.628], [1.465, 1.428, 13.602], [0.466, 3.497, 6.655], [2.461, 7.602, 8.607], [0.148, 5.154, 12.778], [6.526, 1.433, 5.564], [0.717, 8.094, 13.242], [8.234, 2.994, 7.318], [7.405, 9.587, 10.644], [9.153, 5.465, 6.588], [4.658, 4.965, 11.444], [8.025, 0.501, 15.21], [6.089, 9.77, 6.798], [6.384, 10.474, 11.607], [5.914, 10.178, 13.143], [8.081, 5.749, 8.906], [10.455, 9.6, 10.833], [1.248, 4.967, 11.571], [5.876, 3.805, 6.178], [10.042, 2.485, 11.641], [0.104, 8.303, 11.775], [6.01, 5.556, 10.701], [2.014, 3.948, 10.547], [10.291, 7.312, 7.901], [7.688, 7.738, 7.376], [4.943, 3.433, 7.489], [7.238, 10.118, 14.08], [8.811, 6.591, 7.708], [9.366, 3.856, 6.435], [3.839, 0.305, 6.134], [3.918, 8.337, 10.733], [5.399, 0.698, 6.53], [2.155, 2.557, 11.362], [0.367, 6.554, 13.584], [4.707, 3.232, 15.038], [4.42, 6.226, 12.479], [7.23, 5.786, 15.636], [8.738, 3.496, 11.681], [5.242, 8.067, 8.588], [7.747, 3.578, 10.381], [0.056, 4.045, 13.948], [3.756, 8.474, 9.159], [8.5, 3.417, 5.046], [6.584, 8.789, 7.965], [5.043, 8.727, 13.257], [2.32, 8.314, 13.136], [1.533, 9.385, 6.985], [3.312, 3.668, 7.278], [7.314, 9.8, 9.014], [7.193, 1.924, 15.364], [0.505, 9.265, 9.378], [5.182, 1.82, 7.721], [2.631, 7.065, 16.509], [7.919, 3.008, 13.008], [0.962, 1.726, 12.067], [1.046, 8.33, 8.164], [0.878, 0.269, 11.408], [8.458, 9.666, 22.42], [4.96, 0.601, 23.947], [6.784, 4.029, 18.315], [1.332, 0.111, 18.277], [8.525, 6.824, 20.119], [5.007, 5.441, 18.441], [8.496, 9.39, 20.25], [6.657, 9.372, 18.414], [10.222, 2.695, 19.783], [10.206, 5.533, 22.138], [1.454, 4.414, 22.424], [3.208, 0.278, 22.135], [3.206, 5.525, 22.129], [10.11, 9.252, 18.176], [10.208, 0.283, 22.127], [8.476, 4.12, 20.278], [1.216, 5.368, 18.506], [6.708, 7.001, 23.52], [1.456, 0.6, 23.948], [3.604, 7.109, 15.073], [5.067, 0.144, 18.568], [1.454, 3.042, 23.898], [4.314, 3.443, 17.925], [1.402, 8.095, 16.474], [4.953, 3.043, 23.902], [8.424, 5.351, 18.636], [3.206, 2.999, 21.942], [3.215, 9.758, 18.404], [6.704, 2.731, 19.88], [8.455, 5.853, 23.954], [1.451, 6.986, 19.728], [1.288, 4.063, 20.286], [3.683, 7.223, 17.76], [4.64, 1.043, 16.771], [10.207, 8.256, 21.941], [6.707, 8.254, 21.937], [6.693, 7.942, 19.852], [10.208, 7.003, 23.526], [4.957, 5.852, 23.943], [6.802, 6.558, 18.367], [10.208, 3.007, 21.94], [3.095, 5.074, 19.112], [3.208, 6.998, 23.517], [3.207, 8.251, 21.933], [10.209, 1.75, 23.522], [6.709, 0.282, 22.13], [6.708, 1.748, 23.525], [3.32, 3.144, 19.758], [1.348, 9.475, 20.198], [8.458, 0.6, 23.948], [1.457, 9.665, 22.419], [3.208, 1.748, 23.526], [10.181, 8.019, 19.823], [5.138, 4.197, 20.324], [8.457, 8.295, 23.893], [3.251, 8.134, 19.732], [4.956, 8.293, 23.891], [8.459, 3.042, 23.896], [4.957, 4.41, 22.423], [6.708, 5.529, 22.132], [8.458, 4.417, 22.425], [4.976, 0.904, 13.592], [4.87, 1.64, 19.901], [9.992, 6.654, 18.027], [1.46, 8.293, 23.892], [4.959, 9.664, 22.419], [4.932, 9.386, 20.3], [8.407, 0.138, 18.593], [1.459, 5.852, 23.949], [9.242, 5.025, 11.945], [6.702, 3.003, 21.945], [8.205, 4.561, 16.152], [10.089, 1.27, 18.288], [2.019, 5.566, 16.65], [8.456, 10.096, 16.455], [9.448, 1.204, 14.72], [5.802, 2.794, 16.817], [1.821, 1.768, 19.313], [5.992, 2.634, 13.605], [8.425, 1.594, 20.108], [9.783, 8.098, 16.426], [0.06, 9.085, 14.389], [10.132, 4.064, 18.293], [8.107, 7.126, 15.815], [1.605, 0.729, 16.296], [4.898, 6.907, 19.976], [8.994, 3.267, 14.802], [4.754, 5.242, 14.473], [5.342, 7.604, 11.569], [0.591, 0.342, 14.82], [5.681, 5.54, 16.328], [3.474, 1.176, 15.236]]}, "structure_after_r2SCAN": {"cell_angstrom": [10.5, 10.5, 29.0], "elements": "O O Si O Si Si Si O O O O Si O O O O O O O Si O Si O Si O Si Si O O Si O Si O O O O O Si O O Si O Si Si O O Si O O O O Si Si O O O Si O Si O O O O O O O O Si O Si Si O Hf O O Hf O Hf O O Hf O Hf O O O O O Hf Hf O O Hf O O O O Hf O O Hf O O O O O O O Hf Hf O O O O Hf O Hf O Hf Hf O O Hf Hf Hf O O Hf O O Hf O Hf O O O O Hf O Hf O O O O O O O O Sc O Sc O Sc O O O O O Sc Sc Ga Ga O Sc", "tags": "01110001101101101001010101101101101111000100010111111011000110001001110122111111122221211221121121211211112212212122222112221121222221112211212111111111111111111111", "positions_angstrom": [[1.367, 3.552, 9.077], [3.491, 4.665, 10.325], [6.95, 4.785, 9.57], [4.929, 3.768, 12.367], [2.68, 0.043, 7.282], [1.785, 3.06, 7.58], [7.221, 2.867, 5.965], [6.809, 1.481, 18.107], [8.911, 10.092, 10.939], [1.906, 1.447, 7.513], [7.031, 8.106, 11.107], [3.573, 8.543, 14.079], [5.672, 4.278, 8.669], [3.431, 9.804, 14.981], [6.664, 5.522, 14.034], [3.459, 10.0, 8.628], [1.481, 1.468, 13.562], [0.466, 3.497, 6.655], [2.461, 7.602, 8.607], [0.168, 5.199, 12.744], [6.526, 1.433, 5.564], [0.731, 8.132, 13.214], [8.234, 2.994, 7.318], [7.408, 9.606, 10.641], [9.153, 5.465, 6.588], [4.659, 4.988, 11.398], [8.044, 0.533, 15.135], [6.089, 9.77, 6.798], [6.374, 10.508, 11.563], [5.909, 10.209, 13.1], [8.081, 5.749, 8.906], [10.451, 9.633, 10.822], [1.273, 5.008, 11.544], [5.876, 3.805, 6.178], [10.064, 2.535, 11.596], [0.093, 8.337, 11.76], [6.01, 5.599, 10.667], [2.029, 3.978, 10.531], [10.291, 7.312, 7.901], [7.688, 7.738, 7.376], [4.943, 3.433, 7.489], [7.249, 10.149, 14.012], [8.811, 6.591, 7.708], [9.366, 3.856, 6.435], [3.839, 0.305, 6.134], [3.932, 8.347, 10.727], [5.399, 0.698, 6.53], [2.179, 2.593, 11.347], [0.402, 6.588, 13.557], [4.748, 3.285, 14.962], [4.404, 6.235, 12.436], [7.234, 5.857, 15.54], [8.765, 3.545, 11.66], [5.242, 8.067, 8.588], [7.75, 3.6, 10.375], [0.078, 4.076, 13.899], [3.756, 8.474, 9.159], [8.5, 3.417, 5.046], [6.584, 8.789, 7.965], [5.044, 8.763, 13.22], [2.328, 8.37, 13.084], [1.533, 9.385, 6.985], [3.312, 3.668, 7.278], [7.314, 9.8, 9.014], [7.217, 1.954, 15.292], [0.505, 9.265, 9.378], [5.182, 1.82, 7.721], [2.651, 7.1, 16.431], [7.952, 3.076, 12.99], [0.974, 1.764, 12.034], [1.046, 8.33, 8.164], [0.875, 0.312, 11.365], [8.482, 9.716, 22.336], [4.984, 0.651, 23.863], [6.815, 4.08, 18.23], [1.355, 0.168, 18.226], [8.551, 6.874, 20.037], [5.025, 5.494, 18.363], [8.523, 9.441, 20.167], [6.677, 9.425, 18.338], [10.237, 2.759, 19.703], [10.229, 5.584, 22.054], [1.477, 4.464, 22.34], [3.232, 0.328, 22.051], [3.23, 5.575, 22.045], [10.138, 9.31, 18.094], [10.232, 0.333, 22.043], [8.498, 4.173, 20.191], [1.242, 5.422, 18.43], [6.731, 7.051, 23.436], [1.479, 0.65, 23.864], [3.612, 7.155, 15.003], [5.088, 0.197, 18.486], [1.477, 3.092, 23.814], [4.338, 3.502, 17.835], [1.418, 8.117, 16.386], [4.976, 3.093, 23.818], [8.442, 5.412, 18.557], [3.229, 3.049, 21.858], [3.236, 9.808, 18.326], [6.726, 2.787, 19.801], [8.478, 5.903, 23.87], [1.476, 7.049, 19.637], [1.303, 4.123, 20.198], [3.697, 7.27, 17.677], [4.671, 1.1, 16.692], [10.23, 8.306, 21.857], [6.73, 8.305, 21.853], [6.706, 7.999, 19.774], [10.231, 7.054, 23.442], [4.981, 5.902, 23.859], [6.813, 6.61, 18.302], [10.232, 3.057, 21.856], [3.114, 5.124, 19.037], [3.232, 7.048, 23.433], [3.231, 8.301, 21.849], [10.232, 1.8, 23.438], [6.732, 0.332, 22.046], [6.732, 1.798, 23.441], [3.344, 3.198, 19.68], [1.359, 9.537, 20.114], [8.482, 0.65, 23.864], [1.481, 9.715, 22.335], [3.231, 1.798, 23.442], [10.2, 8.076, 19.746], [5.166, 4.253, 20.235], [8.48, 8.345, 23.809], [3.275, 8.19, 19.656], [4.98, 8.343, 23.807], [8.483, 3.092, 23.811], [4.98, 4.46, 22.339], [6.732, 5.58, 22.048], [8.481, 4.467, 22.341], [4.982, 0.938, 13.547], [4.886, 1.699, 19.808], [10.016, 6.709, 17.948], [1.483, 8.344, 23.808], [4.982, 9.714, 22.335], [4.96, 9.443, 20.215], [8.426, 0.196, 18.522], [1.483, 5.902, 23.865], [9.27, 5.078, 11.899], [6.726, 3.053, 21.86], [8.186, 4.61, 16.048], [10.111, 1.328, 18.224], [2.058, 5.594, 16.566], [8.458, 10.144, 16.392], [9.467, 1.227, 14.645], [5.839, 2.851, 16.748], [1.848, 1.83, 19.238], [6.012, 2.661, 13.536], [8.443, 1.647, 20.031], [9.811, 8.143, 16.37], [0.072, 9.13, 14.345], [10.15, 4.121, 18.207], [8.134, 7.175, 15.746], [1.62, 0.792, 16.244], [4.907, 6.967, 19.897], [9.026, 3.294, 14.78], [4.752, 5.287, 14.426], [5.354, 7.618, 11.572], [0.615, 0.377, 14.774], [5.7, 5.603, 16.249], [3.484, 1.236, 15.188]]}, "run_times": ["melt and quench of 2 cells with the learned potential PET-MAD, 64 runs (164 atoms): 4,152 to 5,146 s each on 4 vCPUs (AMD EPYC).", "r²SCAN relaxation, 127 runs (164 atoms): 97 to 1,127 s each on 16 vCPUs (AMD EPYC, Intel Xeon).", "HSE06 single point, 4 runs (164 atoms): 407 to 981 s each on 16 vCPUs (AMD EPYC, Intel Xeon)."]}